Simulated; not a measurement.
{"formula": "Hg2ZnS3", "space_group": "Cmc2_1", "property": "elastic stiffness", "method": {"name": "r²SCAN, from the stresses under strains of about 1% with the atoms relaxed, at 0 K", "program": "dft", "known_error": "In our tests of r²SCAN on semiconductors and insulators without moments, the bulk modulus was typically 6% from the measured one (167 crystals), and the shear modulus 4%, mostly too high (57)."}, "notes": ["The constants are the independent ones, in Voigt's notation, with x along a and y in the plane of a and b.", "The first three moduli are a polycrystal's, as Hill's means of Reuss's and Voigt's bounds, and they give the sound speeds and the Debye temperature. The hydrostatic bulk modulus is a single crystal's, in the limit of zero pressure. The minimum conductivity is Cahill's estimate of what vibrations alone would carry in the same solid fully disordered, at high temperature, and isn't the crystal's.", "An elastically stable crystal can still have unstable vibrations.", "The values leave out spin–orbit coupling."], "caution": "The crystal's structure or ground state is in some doubt; see the notes after the results.", "values": {"bulk_modulus_GPa": 64.4, "shear_modulus_GPa": 20.2, "young_modulus_GPa": 54.9, "poisson_ratio": 0.36, "elastically_stable": true, "elastic_constants_GPa": {"C11": 92.8, "C12": 53.9, "C13": 43.5, "C22": 94.1, "C23": 44.6, "C33": 108, "C44": 17.1, "C55": 16.6, "C66": 18.9}, "density_g_per_cm3": 6.59, "hydrostatic_bulk_modulus_GPa": 64.4, "bulk_modulus_bounds_GPa": [64.4, 64.4], "shear_modulus_bounds_GPa": [19.7, 20.7], "universal_anisotropy_index": 0.27, "bulk_over_shear_modulus": 3.19, "young_moduli_along_x_y_z_GPa": [58.2, 58.5, 82.1], "linear_compressibilities_along_x_y_z_per_TPa": [5.48, 5.17, 4.9], "longitudinal_sound_speed_km_per_s": 3.72, "transverse_sound_speed_km_per_s": 1.75, "mean_sound_speed_km_per_s": 1.97, "debye_temperature_K": 204, "minimum_lattice_thermal_conductivity_W_per_m_K": 0.49}, "structure": {"cell": {"a": 12.163, "b": 7.035, "c": 6.626}, "sites": [["Hg", "8b", 0.1621, 0.1712, 0], ["Zn", "4a", 0, 0.3397, 0.4985], ["S", "4a", 0, 0.3579, 0.8524], ["S", "8b", 0.1558, 0.1774, 0.3876]], "relaxed_in": "r²SCAN", "starting_structure": "a calculated one from the Alexandria database"}, "ground_state": {"method": "r²SCAN", "program": "dft", "energy_above_hull_meV_per_atom": 27, "magnetic_order": "none"}, "notes_on_the_results": {"notes": ["The remaining notes are on the crystal's structure and ground state.", "Without spin–orbit coupling, a narrow gap in r²SCAN of a compound of Sb, Te, Hg or Tl can be too wide as well as too narrow."]}, "run_times": {"this_property": ["r²SCAN relaxation in a fixed cell for the elastic constants, 7 runs (12 atoms, 192 k-points): from 13 s (1 step) to 44 s (5 steps) on 16 vCPUs (AMD EPYC), summing to 3.8 min."]}}